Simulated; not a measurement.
{"material": "amorphous SiO₂/largely crystalline HfO₂ with an oxide layer of 50% Ce and 50% Sr", "family": "dipole layers between amorphous silica and largely crystalline hafnia", "design": {"dopant": "Sr", "codopant": "Ce", "share": 50}, "added_cations_1e14_per_cm2": {"Ce": 3.63, "Sr": 3.63}, "method": "Learned potentials made this structure. NEP89 quenched the two films, and PET-MAD relaxed them, and then, with every mass set to 25 u, melted the middle of the stack at 5000 K, held it at 3200 K for 4.5 ps, cooled it to 1400 K in 9 ps and then to 100 K, and relaxed it. r²SCAN at 500 eV (PAW, Γ point, dipole correction) then relaxed it for up to 12 steps, towards 0.12 eV/Å. Atoms tagged 0 stayed where the potentials put them, and those tagged 2 moved as one body. The undoped stacks' and crystalline oxides' values were calculated beforehand in the DFT code, with the same PAW files. A threshold shift is the vacuum step of a blank, which is the same stack with a layer of HfO₂, less this stack's.", "check_against_measurements": "This method missed its check: for six elements, differences between mean shifts were 0.32 V off, where 0.25 was allowed and predicting no change gives 0.44. That supports a large change's direction, and not its size. The other quantities are unchecked. No measured shift was compared for Ce. Measured with Sr alone, in other stacks: the most negative of five caps of unknown dose (Kirsch et al., Applied Physics Letters, 2008), whose shifts were 0.25 to 0.6 V in size (Sivasubramani et al., VLSI Symposium 2007).", "limits": "There is no silicon channel, gate metal or fixed charge, and the layer was put at the interface by hand. The potentials have no explicit long-range electrostatics. PET-MAD's energies favour large dipoles more than r²SCAN's do, so it probably exaggerates differences between layers. The slab's free faces can set its gap. The melt's height is fixed by an assumed volume for each oxide, which the added thickness mostly repeats.", "note": "This is one small glass. Its step scatters from glass to glass by 0.6 to 1.2 V, depending on the layer, so only the mean of many is a prediction. A state's shares are as the DFT code divides it among the atoms, and another division would give other shares.", "zero_of_the_shifts": "The blank only adds HfO₂ to HfO₂, which should shift nothing, yet its vacuum step lies 0.26 ± 0.05 V from that of the stack with no layer, for an unknown cause. So the zero of these shifts is unsure by about that much, and those from the blank were mostly more negative than the measured ones.", "threshold_shift_of_all_cells_V": {"mean": -0.709, "standard_error": 0.071, "cells": 123, "mean_from_the_stack_with_no_layer": -0.44}, "r2SCAN": {"vacuum_step_hafnia_less_silica_eV": -1.043, "slab_gap_eV": 1.085, "highest_filled_state_shares": {"O": 0.93, "Si": 0.01, "Hf": 0.04, "Sr": 0.02, "Ce": 0.0}, "lowest_empty_state_shares": {"O": 0.04, "Si": 0.0, "Hf": 0.0, "Sr": 0.0, "Ce": 0.96}, "threshold_shift_V": -0.528, "largest_force_left_eV_per_angstrom": 0.239, "dopants": {"Ce": {"effective_coordination_number": 5.08, "oxygen_bond_angstrom": 2.238, "share_of_its_oxygens_on_Si": 0.67, "share_of_its_oxygens_on_Hf": 0.28}, "Sr": {"effective_coordination_number": 5.15, "oxygen_bond_angstrom": 2.543, "share_of_its_oxygens_on_Si": 0.56, "share_of_its_oxygens_on_Hf": 0.5}}, "Si_O_Si_bridges": 41, "oxygens_on_one_Si": 15, "O_O_bonds": 0}, "structure_from_the_learned_potentials": {"cell_angstrom": [10.5, 10.5, 29.0], "elements": "O Si Si O O Si Si O O Si O O O O O O Si Si O O O O O Si O O O O O Si O O Si Si Si O O O O O Si O Si O O Si O Si O O O O O O Si Si Si O Si O Si O O O O O Si Si Si O O O O O O O Hf O O Hf Hf O Hf O Hf O O Hf O O O Hf O O Hf O Hf O O Hf O O O O Hf O O O Hf Hf O O O Hf O Hf O Hf O O O Hf O Hf O Hf O O O Hf O O Hf O O Hf O Hf O O O Hf O O O O O O O Sr Sr O Ce Sr O Sr O Ce Ce O O O O Ce", "tags": "01110110100100100000110011110000010110001101001101000110001101001101100012212112121121211212222111121122221221122221211121122112121112212211212211111111111111111111", "positions_angstrom": [[3.617, 1.126, 7.237], [0.234, 0.307, 12.991], [7.969, 0.442, 11.832], [8.162, 0.762, 10.25], [2.63, 7.328, 5.411], [8.042, 7.83, 15.568], [1.337, 1.78, 10.647], [6.095, 4.151, 5.648], [10.147, 8.064, 11.2], [1.507, 3.139, 6.033], [9.418, 0.23, 5.864], [1.814, 8.192, 9.783], [2.141, 4.634, 5.794], [0.182, 6.115, 5.856], [6.484, 3.315, 9.96], [10.441, 2.784, 5.701], [6.279, 2.517, 5.838], [1.749, 6.162, 6.187], [7.219, 9.412, 6.716], [8.988, 1.961, 7.787], [3.428, 9.878, 13.1], [10.335, 9.263, 13.286], [2.459, 2.173, 5.137], [8.832, 9.543, 6.817], [1.224, 3.22, 11.382], [4.473, 8.373, 11.028], [7.946, 9.323, 12.153], [3.199, 9.683, 16.136], [9.32, 8.074, 6.421], [2.61, 7.685, 8.506], [4.846, 8.746, 6.178], [6.202, 2.205, 7.437], [6.778, 5.261, 6.638], [9.143, 8.216, 12.515], [9.443, 6.507, 6.792], [0.109, 1.422, 9.676], [6.609, 1.027, 12.459], [1.699, 2.822, 7.628], [9.465, 6.393, 8.424], [7.808, 2.2, 5.386], [0.386, 4.572, 11.792], [6.053, 6.384, 10.54], [3.26, 8.761, 5.954], [9.356, 4.265, 11.248], [5.09, 1.649, 5.121], [9.194, 1.832, 6.163], [2.699, 1.71, 9.748], [3.555, 8.445, 12.416], [9.324, 9.931, 8.316], [8.274, 6.783, 11.958], [3.969, 6.852, 8.82], [2.619, 8.9, 7.432], [6.53, 4.688, 8.138], [2.058, 7.776, 12.24], [6.047, 1.59, 13.9], [3.077, 2.262, 8.264], [6.088, 8.315, 7.084], [6.265, 6.781, 6.593], [1.077, 7.414, 10.98], [9.276, 1.033, 12.665], [3.602, 1.123, 5.606], [0.812, 0.935, 14.364], [8.343, 5.433, 6.294], [1.749, 6.509, 7.794], [6.684, 8.045, 18.187], [8.813, 7.625, 14.131], [5.746, 3.326, 8.515], [9.239, 0.901, 9.028], [5.132, 7.474, 9.8], [5.972, 8.356, 8.716], [3.092, 10.142, 5.104], [4.138, 3.494, 8.365], [4.514, 0.367, 17.96], [0.365, 7.899, 21.873], [0.414, 9.651, 23.827], [9.613, 2.571, 19.837], [1.78, 9.649, 22.353], [1.008, 5.805, 10.885], [9.61, 9.701, 20.092], [7.028, 2.642, 22.371], [0.35, 7.995, 19.781], [5.617, 0.897, 21.883], [8.173, 2.715, 18.421], [3.15, 2.41, 16.262], [9.62, 4.393, 23.463], [1.6, 7.924, 18.189], [8.472, 9.646, 23.893], [0.368, 4.272, 19.792], [6.76, 4.36, 18.136], [8.14, 4.392, 22.084], [3.007, 6.022, 16.183], [7.028, 6.143, 22.371], [3.215, 9.647, 23.887], [8.474, 6.146, 23.893], [1.779, 2.648, 22.35], [6.834, 9.637, 20.214], [5.347, 7.877, 19.767], [7.192, 2.41, 14.643], [9.2, 7.662, 18.734], [7.032, 9.644, 22.366], [4.241, 9.602, 20.049], [4.136, 4.39, 18.011], [5.658, 2.642, 23.843], [5.613, 4.392, 21.885], [1.778, 6.149, 22.352], [2.894, 7.899, 22.069], [8.301, 6.424, 16.345], [8.143, 7.894, 22.079], [9.618, 7.895, 23.463], [5.394, 4.335, 19.675], [6.78, 6.168, 20.157], [5.614, 7.888, 21.884], [8.473, 2.642, 23.896], [9.62, 0.896, 23.462], [5.659, 6.141, 23.843], [2.882, 9.635, 18.458], [0.363, 4.398, 21.871], [5.535, 0.841, 19.703], [1.783, 0.888, 18.252], [9.216, 4.895, 18.936], [0.416, 2.648, 23.828], [2.841, 2.716, 18.229], [4.293, 2.512, 19.66], [4.362, 4.396, 23.465], [5.658, 9.645, 23.834], [2.883, 6.138, 18.098], [1.26, 6.15, 20.19], [2.897, 0.897, 22.067], [8.922, 3.082, 16.699], [4.362, 7.895, 23.465], [4.228, 6.138, 19.802], [6.459, 7.906, 15.138], [0.269, 0.883, 19.676], [2.893, 4.401, 22.069], [0.414, 6.146, 23.829], [8.229, 9.61, 18.614], [0.368, 0.902, 21.871], [4.363, 0.895, 23.463], [7.032, 0.897, 18.26], [1.608, 2.622, 20.182], [8.145, 0.895, 22.076], [7.855, 6.167, 18.339], [3.216, 2.648, 23.88], [3.216, 6.149, 23.884], [0.382, 4.99, 13.347], [5.581, 0.305, 14.888], [6.758, 2.676, 20.211], [1.599, 9.644, 20.176], [8.313, 9.2, 16.417], [8.632, 4.411, 14.628], [9.11, 0.972, 15.627], [1.6, 4.373, 18.196], [5.348, 9.341, 16.443], [4.74, 4.261, 15.561], [4.146, 7.976, 18.012], [1.6, 6.881, 14.535], [1.297, 0.627, 11.799], [6.318, 6.957, 12.938], [8.042, 5.272, 9.991], [9.51, 0.666, 18.064], [4.596, 2.333, 13.804], [4.188, 7.345, 13.436], [6.414, 5.273, 13.904], [3.104, 0.887, 14.705]]}, "structure_after_r2SCAN": {"cell_angstrom": [10.5, 10.5, 29.0], "elements": "O Si Si O O Si Si O O Si O O O O O O Si Si O O O O O Si O O O O O Si O O Si Si Si O O O O O Si O Si O O Si O Si O O O O O O Si Si Si O Si O Si O O O O O Si Si Si O O O O O O O Hf O O Hf Hf O Hf O Hf O O Hf O O O Hf O O Hf O Hf O O Hf O O O O Hf O O O Hf Hf O O O Hf O Hf O Hf O O O Hf O Hf O Hf O O O Hf O O Hf O O Hf O Hf O O O Hf O O O O O O O Sr Sr O Ce Sr O Sr O Ce Ce O O O O Ce", "tags": "01110110100100100000110011110000010110001101001101000110001101001101100012212112121121211212222111121122221221122221211121122112121112212211212211111111111111111111", "positions_angstrom": [[3.617, 1.126, 7.237], [0.279, 0.181, 12.844], [8.04, 0.234, 11.744], [8.19, 0.705, 10.207], [2.63, 7.328, 5.411], [8.429, 7.412, 15.297], [1.388, 1.65, 10.577], [6.095, 4.151, 5.648], [10.344, 7.553, 11.259], [1.507, 3.139, 6.033], [9.418, 0.23, 5.864], [1.923, 8.115, 9.873], [2.141, 4.634, 5.794], [0.182, 6.115, 5.856], [6.534, 3.293, 9.938], [10.441, 2.784, 5.701], [6.279, 2.517, 5.838], [1.749, 6.162, 6.187], [7.219, 9.412, 6.716], [8.988, 1.961, 7.787], [3.395, 9.935, 12.807], [10.424, 9.142, 13.124], [2.459, 2.173, 5.137], [8.832, 9.543, 6.817], [1.372, 3.012, 11.433], [4.623, 8.172, 11.105], [8.148, 9.11, 12.008], [3.123, 9.175, 15.832], [9.32, 8.074, 6.421], [2.61, 7.685, 8.506], [4.846, 8.746, 6.178], [6.202, 2.205, 7.437], [6.778, 5.261, 6.638], [9.299, 7.969, 12.435], [9.443, 6.507, 6.792], [0.131, 1.464, 9.602], [6.623, 0.698, 12.326], [1.699, 2.822, 7.628], [9.465, 6.393, 8.424], [7.808, 2.2, 5.386], [0.626, 4.427, 11.74], [6.09, 6.235, 10.375], [3.26, 8.761, 5.954], [9.614, 4.247, 11.091], [5.09, 1.649, 5.121], [9.194, 1.832, 6.163], [2.754, 1.605, 9.703], [3.691, 8.432, 12.455], [9.324, 9.931, 8.316], [8.231, 6.633, 11.85], [3.969, 6.852, 8.82], [2.619, 8.9, 7.432], [6.53, 4.688, 8.138], [2.312, 7.53, 12.334], [6.059, 1.217, 13.774], [3.077, 2.262, 8.264], [6.088, 8.315, 7.084], [6.265, 6.781, 6.593], [1.362, 7.158, 11.048], [9.298, 0.902, 12.591], [3.602, 1.123, 5.606], [0.871, 0.829, 14.193], [8.343, 5.433, 6.294], [1.749, 6.509, 7.794], [6.869, 7.595, 17.779], [9.375, 7.213, 13.971], [5.746, 3.326, 8.515], [9.261, 0.9, 9.005], [5.179, 7.398, 9.757], [5.972, 8.356, 8.716], [3.092, 10.142, 5.104], [4.138, 3.494, 8.365], [4.804, -0.246, 17.512], [0.606, 7.485, 21.52], [0.655, 9.236, 23.474], [9.851, 2.149, 19.524], [2.021, 9.234, 21.999], [1.452, 5.559, 10.854], [9.829, 9.289, 19.74], [7.27, 2.228, 22.018], [0.556, 7.583, 19.442], [5.859, 0.482, 21.529], [8.39, 2.35, 18.136], [3.29, 2.156, 16.051], [9.862, 3.978, 23.11], [1.75, 7.518, 17.808], [8.714, 9.232, 23.54], [0.534, 3.884, 19.46], [6.906, 3.974, 17.756], [8.381, 3.977, 21.731], [3.286, 5.719, 15.931], [7.27, 5.728, 22.018], [3.457, 9.232, 23.534], [8.716, 5.732, 23.54], [2.021, 2.233, 21.997], [7.051, 9.189, 19.843], [5.574, 7.486, 19.418], [7.184, 2.06, 14.524], [9.372, 7.201, 18.492], [7.273, 9.23, 22.013], [4.455, 9.212, 19.707], [4.283, 4.003, 17.794], [5.9, 2.228, 23.49], [5.854, 3.977, 21.531], [2.02, 5.734, 21.999], [3.136, 7.485, 21.715], [8.549, 5.968, 16.034], [8.384, 7.48, 21.726], [9.86, 7.48, 23.109], [5.622, 3.928, 19.364], [6.986, 5.748, 19.819], [5.856, 7.473, 21.531], [8.714, 2.227, 23.543], [9.862, 0.481, 23.108], [5.901, 5.726, 23.49], [3.075, 9.226, 18.108], [0.604, 3.983, 21.518], [5.754, 0.378, 19.294], [2.039, 0.5, 17.927], [9.346, 4.434, 18.65], [0.657, 2.234, 23.475], [2.987, 2.376, 18.015], [4.539, 2.036, 19.287], [4.603, 3.982, 23.112], [5.899, 9.23, 23.481], [3.078, 5.743, 17.861], [1.502, 5.747, 19.83], [3.138, 0.482, 21.713], [9.13, 2.703, 16.403], [4.603, 7.481, 23.112], [4.445, 5.754, 19.521], [6.918, 7.63, 14.728], [0.487, 0.463, 19.331], [3.134, 3.986, 21.716], [0.656, 5.732, 23.476], [8.456, 9.192, 18.263], [0.609, 0.488, 21.518], [4.604, 0.48, 23.11], [7.297, 0.515, 17.938], [1.829, 2.252, 19.839], [8.387, 0.48, 21.723], [8.031, 5.756, 18.016], [3.458, 2.233, 23.526], [3.457, 5.735, 23.531], [0.551, 4.821, 13.286], [5.609, -0.115, 14.669], [6.989, 2.307, 19.864], [1.819, 9.222, 19.823], [8.803, 8.712, 16.18], [8.804, 4.005, 14.37], [9.106, 0.577, 15.383], [1.737, 4.008, 17.859], [5.226, 8.622, 15.882], [5.021, 3.837, 15.424], [4.304, 7.534, 17.726], [1.577, 6.73, 14.656], [1.264, 0.405, 11.592], [6.265, 6.596, 12.748], [8.157, 5.212, 9.94], [9.752, 0.26, 17.736], [4.646, 2.015, 13.675], [4.457, 7.67, 13.675], [6.5, 4.925, 13.715], [3.114, 0.662, 14.607]]}, "run_times": ["melt and quench of 2 cells with the learned potential PET-MAD, 64 runs (164 atoms): 2,319 to 6,924 s each on 4 vCPUs (AMD EPYC, Intel Xeon).", "r²SCAN relaxation, 128 runs (164 atoms): 512 to 8,379 s each on 16 vCPUs (AMD EPYC, Intel Xeon).", "HSE06 single point, 4 runs (164 atoms): 915 to 1,430 s each on 16 vCPUs (Intel Xeon)."]}